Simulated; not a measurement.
{"material": "amorphous SiO₂/largely crystalline HfO₂ with an oxide layer of 75% Ti and 25% Hg", "family": "dipole layers between amorphous silica and largely crystalline hafnia", "design": {"dopant": "Ti", "codopant": "Hg", "share": 25}, "added_cations_1e14_per_cm2": {"Hg": 1.81, "Ti": 5.44}, "method": "Learned potentials made this structure. NEP89 quenched the two films, and PET-MAD relaxed them, and then, with every mass set to 25 u, melted the middle of the stack at 5000 K, held it at 3200 K for 4.5 ps, cooled it to 1400 K in 9 ps and then to 100 K, and relaxed it. r²SCAN at 500 eV (PAW, Γ point, dipole correction) then relaxed it for up to 12 steps, towards 0.12 eV/Å. Atoms tagged 0 stayed where the potentials put them, and those tagged 2 moved as one body. The undoped stacks' and crystalline oxides' values were calculated beforehand in the DFT code, with the same PAW files. A threshold shift is the vacuum step of a blank, which is the same stack with a layer of HfO₂, less this stack's.", "check_against_measurements": "This method missed its check: for six elements, differences between mean shifts were 0.32 V off, where 0.25 was allowed and predicting no change gives 0.44. That supports a large change's direction, and not its size. The other quantities are unchecked. No measured shift was compared for Hg. Measured with Ti alone, in other stacks: about +0.25 V for 1 nm of its oxide (Maeng et al., Applied Physics Letters 96, 082905, 2010).", "limits": "There is no silicon channel, gate metal or fixed charge, and the layer was put at the interface by hand. The potentials have no explicit long-range electrostatics. PET-MAD's energies favour large dipoles more than r²SCAN's do, so it probably exaggerates differences between layers. The slab's free faces can set its gap. The melt's height is fixed by an assumed volume for each oxide, which the added thickness mostly repeats.", "note": "This is one small glass. Its step scatters from glass to glass by 0.6 to 1.2 V, depending on the layer, so only the mean of many is a prediction. A state's shares are as the DFT code divides it among the atoms, and another division would give other shares.", "zero_of_the_shifts": "The blank only adds HfO₂ to HfO₂, which should shift nothing, yet its vacuum step lies 0.26 ± 0.05 V from that of the stack with no layer, for an unknown cause. So the zero of these shifts is unsure by about that much, and those from the blank were mostly more negative than the measured ones.", "threshold_shift_of_all_cells_V": {"mean": -0.39, "standard_error": 0.068, "cells": 112, "mean_from_the_stack_with_no_layer": -0.12}, "r2SCAN": {"vacuum_step_hafnia_less_silica_eV": -1.636, "slab_gap_eV": 3.448, "highest_filled_state_shares": {"O": 0.82, "Si": 0.01, "Hf": 0.01, "Ti": 0.02, "Hg": 0.13}, "lowest_empty_state_shares": {"O": 0.38, "Si": 0.02, "Hf": 0.02, "Ti": 0.31, "Hg": 0.27}, "threshold_shift_V": -0.044, "largest_force_left_eV_per_angstrom": 0.111, "dopants": {"Hg": {"effective_coordination_number": 2.95, "oxygen_bond_angstrom": 2.12, "share_of_its_oxygens_on_Si": 0.4, "share_of_its_oxygens_on_Hf": 0.4}, "Ti": {"effective_coordination_number": 4.01, "oxygen_bond_angstrom": 1.823, "share_of_its_oxygens_on_Si": 0.4, "share_of_its_oxygens_on_Hf": 0.35}}, "Si_O_Si_bridges": 42, "oxygens_on_one_Si": 12, "O_O_bonds": 0}, "structure_from_the_learned_potentials": {"cell_angstrom": [10.5, 10.5, 29.0], "elements": "O O Si O O Si O Si Si O O O Si O O O O O O O O O O Si O O O O O Si Si O Si Si O O O O Si O O O O Si Si O Si Si Si O O Si Si O Si O O O Si O O O Si O Si O O Si O O O Si O O Hf O O O Hf O Hf O O O O O O Hf O O Hf O O O O O Hf O Hf O Hf O Hf O Hf Hf O Hf Hf Hf O Hf O O Hf O O Hf O Hf O Hf O O O O O O O O Hf Hf O Hf O O O O Hf O Hf O O O O Ti O O Ti O Ti Ti O O O O Ti Hg Ti O O O O O Hg O", "tags": "1011100100000111101111000110011001011110001000101000001011010010000110101212212112111221121111211222112222122221212121221122122111121112222112121111111111111111111111", "positions_angstrom": [[6.967, 6.948, 11.327], [4.267, 9.809, 8.8], [1.755, 1.612, 11.298], [10.034, 3.019, 13.364], [0.314, 2.233, 10.938], [1.011, 0.326, 6.753], [6.202, 9.382, 6.88], [7.434, 0.086, 12.133], [4.406, 6.244, 7.222], [1.91, 1.123, 5.652], [3.037, 5.492, 7.612], [6.726, 3.792, 5.192], [10.164, 8.204, 6.64], [1.215, 6.546, 9.864], [5.858, 10.282, 12.343], [2.642, 2.664, 12.123], [8.724, 3.827, 11.196], [7.624, 4.59, 7.61], [2.353, 9.138, 10.578], [8.046, 9.437, 11.166], [0.629, 4.729, 11.64], [2.638, 1.121, 10.044], [8.337, 10.475, 7.87], [10.288, 6.881, 9.182], [7.386, 8.302, 8.919], [2.013, 4.093, 9.422], [8.146, 0.026, 13.612], [5.408, 3.419, 7.474], [9.9, 5.67, 8.176], [2.055, 9.364, 12.19], [6.557, 6.744, 12.89], [10.489, 1.35, 7.458], [3.357, 1.663, 6.178], [1.77, 5.219, 10.599], [8.288, 2.269, 6.539], [1.155, 7.148, 15.797], [3.37, 9.272, 13.131], [3.035, 5.625, 11.534], [7.866, 7.993, 10.45], [9.252, 4.658, 5.688], [2.946, 2.609, 7.459], [0.332, 9.541, 6.027], [7.099, 8.099, 13.608], [2.288, 4.052, 7.788], [7.985, 3.82, 6.22], [8.599, 2.178, 9.174], [7.785, 2.778, 10.42], [4.647, 9.438, 7.259], [2.77, 10.162, 9.354], [0.233, 6.815, 6.005], [1.908, 10.267, 7.977], [6.268, 4.406, 8.463], [8.918, 1.454, 7.777], [4.84, 5.424, 5.856], [2.66, 6.464, 15.814], [10.433, 8.205, 8.254], [0.936, 8.457, 12.904], [6.511, 3.661, 9.879], [7.622, 9.087, 7.534], [9.261, 7.194, 10.358], [4.16, 0.255, 6.406], [5.475, 5.844, 8.43], [10.168, 3.447, 11.821], [4.175, 7.852, 7.012], [10.364, 5.351, 6.644], [8.543, 8.26, 6.481], [1.026, 4.237, 6.786], [3.761, 5.702, 12.987], [4.392, 4.271, 13.41], [4.233, 2.712, 5.262], [7.465, 1.552, 11.427], [5.255, 3.833, 5.877], [2.827, 0.973, 20.001], [6.644, 0.834, 23.748], [6.895, 2.609, 19.608], [6.647, 4.333, 23.757], [1.393, 0.832, 23.748], [8.051, 0.779, 19.909], [2.688, 9.574, 23.379], [0.15, 9.405, 18.183], [6.624, 6.095, 19.73], [9.414, 2.581, 21.988], [5.547, 0.837, 20.139], [2.161, 2.813, 14.997], [5.419, 2.538, 18.191], [9.086, 7.833, 23.8], [6.692, 6.08, 21.796], [4.286, 4.323, 17.965], [5.497, 4.288, 20.103], [6.689, 9.583, 21.79], [1.294, 6.127, 19.664], [0.356, 2.554, 18.385], [2.74, 4.499, 19.473], [5.538, 7.933, 20.146], [6.693, 2.59, 21.794], [2.701, 7.57, 19.34], [9.476, 4.228, 18.191], [1.441, 6.078, 21.796], [2.691, 2.577, 23.382], [6.645, 7.835, 23.749], [6.93, 9.564, 19.582], [8.342, 2.468, 18.098], [7.94, 9.58, 23.374], [4.161, 9.576, 21.988], [0.027, 0.831, 22.274], [7.941, 2.579, 23.378], [7.21, 7.464, 16.292], [7.941, 6.08, 23.381], [2.69, 6.075, 23.383], [0.026, 7.83, 22.275], [3.834, 7.827, 23.806], [4.215, 0.856, 18.573], [3.839, 4.326, 23.808], [0.203, 1.057, 16.381], [5.275, 7.828, 22.278], [0.352, 7.862, 20.245], [4.163, 6.078, 21.995], [9.519, 0.791, 18.45], [1.393, 7.827, 23.751], [0.03, 4.331, 22.278], [0.27, 0.684, 20.1], [1.565, 9.518, 19.644], [9.086, 0.828, 23.799], [9.412, 9.582, 21.983], [5.184, 6.171, 18.314], [3.834, 0.822, 23.801], [1.443, 2.587, 21.795], [2.768, 5.218, 16.853], [0.227, 4.339, 20.124], [5.49, 9.703, 18.172], [4.251, 8.065, 18.156], [5.28, 4.33, 22.282], [7.015, 5.57, 13.926], [1.783, 2.728, 19.751], [2.973, 9.764, 18.139], [4.166, 2.58, 21.995], [1.439, 9.578, 21.792], [9.089, 4.329, 23.802], [5.275, 0.828, 22.276], [7.932, 7.644, 19.172], [9.284, 8.035, 17.643], [1.396, 4.33, 23.756], [3.743, 7.568, 16.305], [9.414, 6.08, 21.992], [9.643, 6.588, 13.669], [0.123, 7.806, 14.408], [8.184, 9.802, 17.833], [7.945, 4.537, 19.53], [1.298, 2.518, 16.561], [4.376, 1.323, 14.167], [6.825, 5.605, 15.803], [3.436, 2.783, 13.73], [5.433, 4.621, 16.277], [8.217, 4.993, 16.72], [4.94, 6.79, 12.894], [10.301, 6.222, 18.222], [7.438, 8.905, 15.135], [10.014, 4.877, 14.696], [4.832, 10.138, 13.796], [5.86, 9.779, 15.282], [2.88, 2.424, 17.782], [2.771, 6.088, 14.217], [9.393, 8.711, 15.576], [0.095, 3.889, 16.414], [9.773, 1.087, 14.462], [1.438, 0.37, 12.301]]}, "structure_after_r2SCAN": {"cell_angstrom": [10.5, 10.5, 29.0], "elements": "O O Si O O Si O Si Si O O O Si O O O O O O O O O O Si O O O O O Si Si O Si Si O O O O Si O O O O Si Si O Si Si Si O O Si Si O Si O O O Si O O O Si O Si O O Si O O O Si O O Hf O O O Hf O Hf O O O O O O Hf O O Hf O O O O O Hf O Hf O Hf O Hf O Hf Hf O Hf Hf Hf O Hf O O Hf O O Hf O Hf O Hf O O O O O O O O Hf Hf O Hf O O O O Hf O Hf O O O O Ti O O Ti O Ti Ti O O O O Ti Hg Ti O O O O O Hg O", "tags": "1011100100000111101111000110011001011110001000101000001011010010000110101212212112111221121111211222112222122221212121221122122111121112222112121111111111111111111111", "positions_angstrom": [[6.926, 7.038, 11.245], [4.267, 9.809, 8.8], [1.848, 1.802, 11.171], [10.103, 3.128, 13.285], [0.351, 2.315, 10.841], [1.011, 0.326, 6.753], [6.202, 9.382, 6.88], [7.363, 0.096, 12.024], [4.406, 6.244, 7.222], [1.91, 1.123, 5.652], [3.037, 5.492, 7.612], [6.726, 3.792, 5.192], [10.164, 8.204, 6.64], [1.248, 6.592, 9.795], [5.792, 10.225, 12.098], [2.696, 2.951, 11.902], [8.727, 3.859, 11.148], [7.624, 4.59, 7.61], [2.286, 9.268, 10.565], [8.126, 9.476, 11.133], [0.621, 4.826, 11.566], [2.716, 1.22, 9.951], [8.337, 10.475, 7.87], [10.288, 6.881, 9.182], [7.386, 8.302, 8.919], [2.001, 4.098, 9.406], [7.98, 0.091, 13.551], [5.408, 3.419, 7.474], [9.9, 5.67, 8.176], [1.995, 9.567, 12.155], [6.496, 6.868, 12.785], [10.489, 1.35, 7.458], [3.357, 1.663, 6.178], [1.792, 5.27, 10.534], [8.288, 2.269, 6.539], [1.053, 7.424, 15.569], [3.277, 9.3, 13.101], [3.08, 5.707, 11.398], [7.902, 8.031, 10.424], [9.252, 4.658, 5.688], [2.946, 2.609, 7.459], [0.332, 9.541, 6.027], [6.994, 8.208, 13.555], [2.288, 4.052, 7.788], [7.985, 3.82, 6.22], [8.599, 2.178, 9.174], [7.778, 2.804, 10.397], [4.647, 9.438, 7.259], [2.784, 10.224, 9.334], [0.233, 6.815, 6.005], [1.908, 10.267, 7.977], [6.268, 4.406, 8.463], [8.918, 1.454, 7.777], [4.84, 5.424, 5.856], [2.549, 6.745, 15.576], [10.433, 8.205, 8.254], [0.726, 8.832, 12.798], [6.495, 3.671, 9.88], [7.622, 9.087, 7.534], [9.269, 7.185, 10.362], [4.16, 0.255, 6.406], [5.475, 5.844, 8.43], [10.195, 3.516, 11.727], [4.175, 7.852, 7.012], [10.364, 5.351, 6.644], [8.543, 8.26, 6.481], [1.026, 4.237, 6.786], [3.722, 5.849, 12.873], [4.366, 4.45, 13.377], [4.233, 2.712, 5.262], [7.445, 1.586, 11.4], [5.255, 3.833, 5.877], [2.646, 1.288, 19.754], [6.452, 1.185, 23.467], [6.736, 2.956, 19.324], [6.455, 4.684, 23.477], [1.2, 1.183, 23.468], [7.866, 1.129, 19.632], [2.496, 9.925, 23.099], [0.014, 9.768, 17.923], [6.449, 6.452, 19.46], [9.222, 2.933, 21.708], [5.368, 1.179, 19.878], [2.175, 2.889, 14.798], [5.268, 2.849, 17.934], [8.893, 8.185, 23.52], [6.5, 6.431, 21.515], [4.143, 4.645, 17.754], [5.327, 4.63, 19.827], [6.497, 9.935, 21.51], [1.136, 6.46, 19.401], [0.2, 2.864, 18.125], [2.562, 4.841, 19.244], [5.341, 8.293, 19.864], [6.501, 2.941, 21.513], [2.516, 7.919, 19.073], [9.362, 4.522, 17.905], [1.248, 6.429, 21.515], [2.499, 2.929, 23.101], [6.452, 8.186, 23.469], [6.748, 9.914, 19.318], [8.191, 2.797, 17.829], [7.748, 9.931, 23.094], [3.968, 9.927, 21.708], [-0.166, 1.183, 21.994], [7.749, 2.931, 23.098], [7.098, 7.653, 16.22], [7.749, 6.432, 23.1], [2.497, 6.426, 23.103], [-0.166, 8.182, 21.994], [3.642, 8.179, 23.526], [4.042, 1.188, 18.327], [3.647, 4.677, 23.527], [0.011, 1.378, 16.164], [5.083, 8.179, 21.998], [0.143, 8.202, 19.943], [3.971, 6.429, 21.715], [9.35, 1.12, 18.18], [1.2, 8.178, 23.47], [-0.163, 4.682, 21.998], [0.087, 1.032, 19.835], [1.406, 9.865, 19.378], [8.893, 1.179, 23.519], [9.22, 9.933, 21.702], [4.98, 6.516, 18.086], [3.641, 1.174, 23.521], [1.251, 2.939, 21.514], [2.667, 5.506, 16.609], [0.046, 4.673, 19.847], [5.321, 10.048, 17.9], [4.08, 8.405, 17.901], [5.088, 4.681, 22.002], [6.972, 5.652, 13.736], [1.614, 3.059, 19.49], [2.805, 10.104, 17.872], [3.973, 2.931, 21.714], [1.247, 9.93, 21.512], [8.896, 4.68, 23.521], [5.082, 1.179, 21.996], [7.777, 8.003, 19.014], [9.172, 8.341, 17.524], [1.204, 4.682, 23.476], [3.614, 7.872, 16.047], [9.221, 6.432, 21.711], [9.497, 6.859, 13.433], [-0.052, 8.053, 14.25], [8.019, 10.108, 17.579], [7.756, 4.906, 19.162], [1.177, 2.797, 16.31], [4.441, 1.443, 13.809], [6.755, 5.837, 15.593], [3.456, 2.913, 13.542], [5.363, 4.9, 16.126], [8.188, 5.178, 16.36], [4.886, 6.949, 12.8], [10.15, 6.522, 17.95], [7.302, 9.088, 15.055], [9.918, 5.106, 14.372], [4.778, 10.203, 13.591], [5.708, 9.932, 15.14], [2.726, 2.762, 17.573], [2.655, 6.3, 14.0], [9.255, 8.909, 15.459], [0.088, 4.228, 16.149], [9.563, 1.231, 14.287], [1.631, 0.644, 12.288]]}, "run_times": ["melt and quench of 2 cells with the learned potential PET-MAD, 64 runs (166 atoms): 3,304 to 5,383 s each on 4 vCPUs (AMD EPYC, Intel Xeon).", "r²SCAN relaxation, 123 runs (166 atoms): 114 to 1,283 s each on 16 vCPUs (AMD EPYC, Intel Xeon).", "HSE06 single point, 4 runs (166 atoms): 434 to 530 s each on 16 vCPUs (AMD EPYC)."]}